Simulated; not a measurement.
{"material": "amorphous SiO₂/largely crystalline HfO₂ with an oxide layer of 50% Ac and 50% Hg", "family": "dipole layers between amorphous silica and largely crystalline hafnia", "design": {"dopant": "Hg", "codopant": "Ac", "share": 50}, "added_cations_1e14_per_cm2": {"Ac": 3.63, "Hg": 3.63}, "method": "Learned potentials made this structure. NEP89 quenched the two films, and PET-MAD relaxed them, and then, with every mass set to 25 u, melted the middle of the stack at 5000 K, held it at 3200 K for 4.5 ps, cooled it to 1400 K in 9 ps and then to 100 K, and relaxed it. r²SCAN at 500 eV (PAW, Γ point, dipole correction) then relaxed it for up to 12 steps, towards 0.12 eV/Å. Atoms tagged 0 stayed where the potentials put them, and those tagged 2 moved as one body. The undoped stacks' and crystalline oxides' values were calculated beforehand in the DFT code, with the same PAW files. A threshold shift is the vacuum step of a blank, which is the same stack with a layer of HfO₂, less this stack's.", "check_against_measurements": "This method missed its check: for six elements, differences between mean shifts were 0.32 V off, where 0.25 was allowed and predicting no change gives 0.44. That supports a large change's direction, and not its size. The other quantities are unchecked. No measured shift was compared for Ac. No measured shift was compared for Hg.", "limits": "There is no silicon channel, gate metal or fixed charge, and the layer was put at the interface by hand. The potentials have no explicit long-range electrostatics. PET-MAD's energies favour large dipoles more than r²SCAN's do, so it probably exaggerates differences between layers. The slab's free faces can set its gap. The melt's height is fixed by an assumed volume for each oxide, which the added thickness mostly repeats.", "note": "This is one small glass. Its step scatters from glass to glass by 0.6 to 1.2 V, depending on the layer, so only the mean of many is a prediction. A state's shares are as the DFT code divides it among the atoms, and another division would give other shares.", "zero_of_the_shifts": "The blank only adds HfO₂ to HfO₂, which should shift nothing, yet its vacuum step lies 0.26 ± 0.05 V from that of the stack with no layer, for an unknown cause. So the zero of these shifts is unsure by about that much, and those from the blank were mostly more negative than the measured ones.", "r2SCAN": {"vacuum_step_hafnia_less_silica_eV": -1.133, "slab_gap_eV": 1.453, "highest_filled_state_shares": {"Si": 0.03, "O": 0.82, "Hf": 0.01, "Hg": 0.14, "Ac": 0.01}, "lowest_empty_state_shares": {"Si": 0.01, "O": 0.45, "Hf": 0.03, "Hg": 0.51, "Ac": 0.0}, "threshold_shift_V": -0.394, "largest_force_left_eV_per_angstrom": 0.487, "dopants": {"Ac": {"effective_coordination_number": 6.33, "oxygen_bond_angstrom": 2.55, "share_of_its_oxygens_on_Si": 0.48, "share_of_its_oxygens_on_Hf": 0.57}, "Hg": {"effective_coordination_number": 2.92, "oxygen_bond_angstrom": 2.152, "share_of_its_oxygens_on_Si": 0.38, "share_of_its_oxygens_on_Hf": 0.69}}, "Si_O_Si_bridges": 41, "oxygens_on_one_Si": 14, "O_O_bonds": 0}, "structure_from_the_learned_potentials": {"cell_angstrom": [10.5, 10.5, 29.0], "elements": "Si O O O O O O O O O Si O Si O O Si Si Si O O O O Si O O O O O Si O O Si O O O Si Si O O O O O O O O Si O Si O O Si Si Si O Si Si Si Si O O Si O O Si O O O Si O O Si O O O Hf Hf Hf O O Hf Hf O O O O Hf O O O Hf O O Hf O O O Hf O O Hf Hf Hf O Hf O O O O Hf O Hf O O O Hf Hf O O O O Hf O Hf O Hf O O O O Hf O O O O O O O Hf O O O O Hf Hf O O Hg Ac Ac O O O Ac Hg O O O Ac Hg Hg O O", "tags": "101111111000101100001001001001001111110001001000101111111000110011000111211211111111222211121212121221211221222221112122212122121222112111211222111111111111111111", "positions_angstrom": [[9.895, 9.524, 14.866], [1.604, 3.578, 8.458], [8.892, 1.676, 9.49], [0.624, 5.508, 10.241], [0.115, 2.385, 16.45], [8.481, 9.605, 9.644], [7.327, 0.636, 12.233], [5.242, 4.307, 10.171], [5.326, 10.248, 10.633], [5.848, 6.997, 8.82], [1.526, 3.075, 6.925], [8.261, 9.441, 5.193], [8.694, 1.153, 12.938], [1.726, 1.472, 6.859], [1.751, 7.175, 11.829], [0.342, 6.363, 11.66], [8.939, 3.014, 5.84], [4.393, 4.19, 6.867], [9.164, 0.213, 7.316], [5.529, 4.785, 5.808], [4.016, 1.774, 9.653], [5.599, 0.946, 6.022], [9.341, 0.075, 5.699], [3.735, 8.001, 13.07], [7.541, 5.536, 7.378], [2.897, 3.779, 6.261], [4.375, 2.497, 12.134], [0.413, 10.182, 5.437], [8.28, 0.438, 8.637], [0.366, 8.588, 9.745], [4.138, 5.215, 8.099], [7.196, 8.347, 5.826], [0.088, 5.371, 12.872], [6.7, 8.572, 12.01], [0.782, 0.685, 9.626], [10.195, 1.568, 10.434], [1.363, 9.73, 9.251], [8.671, 8.491, 15.16], [1.435, 9.415, 7.677], [3.192, 10.084, 5.789], [8.231, 4.339, 5.136], [9.92, 0.838, 11.849], [5.116, 2.912, 7.562], [6.744, 0.899, 8.352], [8.554, 6.974, 9.402], [7.1, 5.345, 5.818], [7.702, 2.66, 6.863], [7.386, 6.855, 8.322], [2.842, 9.826, 9.977], [7.171, 6.848, 5.138], [1.295, 4.06, 9.978], [4.829, 5.775, 9.487], [4.184, 3.098, 10.679], [8.62, 2.692, 13.305], [4.238, 0.166, 9.537], [9.307, 8.235, 10.108], [6.098, 10.089, 12.065], [1.708, 10.411, 6.421], [7.702, 8.119, 7.355], [9.097, 1.572, 5.048], [2.57, 4.065, 16.935], [3.51, 5.468, 13.153], [4.488, 10.1, 8.018], [6.295, 1.896, 7.16], [9.633, 7.487, 11.53], [0.294, 3.019, 10.715], [5.653, 8.899, 5.843], [4.717, 10.113, 6.409], [10.487, 3.394, 6.35], [2.748, 3.929, 10.665], [3.288, 6.717, 12.157], [4.025, 6.572, 10.66], [4.792, 5.91, 23.952], [6.495, 4.338, 18.218], [5.418, 9.345, 18.412], [6.231, 9.413, 22.425], [10.385, 2.354, 18.576], [0.14, 9.937, 16.283], [2.747, 10.129, 15.187], [7.797, 0.71, 19.831], [2.586, 7.693, 19.743], [9.186, 3.897, 18.214], [6.489, 0.508, 18.327], [6.484, 5.924, 20.331], [2.351, 5.912, 23.901], [0.981, 2.412, 22.42], [10.043, 9.412, 23.952], [5.116, 0.663, 22.134], [5.957, 6.809, 15.524], [1.617, 1.111, 15.997], [9.292, 0.671, 18.33], [10.365, 7.662, 22.137], [7.791, 7.258, 16.363], [5.117, 7.661, 22.139], [9.12, 7.957, 17.916], [10.367, 4.163, 22.136], [10.47, 9.498, 18.466], [2.351, 2.412, 23.893], [9.038, 2.376, 20.149], [8.897, 4.16, 23.529], [6.234, 2.412, 22.43], [7.852, 4.061, 19.797], [10.043, 5.911, 23.952], [7.98, 7.672, 19.853], [1.554, 1.895, 14.037], [5.116, 4.161, 22.138], [2.392, 0.66, 21.938], [6.637, 7.503, 18.207], [0.982, 5.913, 22.426], [2.351, 9.416, 23.899], [3.644, 4.159, 23.526], [7.602, 2.414, 23.908], [7.644, 4.157, 21.945], [5.038, 10.339, 13.285], [5.25, 5.888, 18.731], [2.737, 4.138, 19.897], [7.644, 0.667, 21.945], [3.733, 2.427, 19.723], [7.643, 7.662, 21.944], [4.792, 9.411, 23.949], [3.645, 0.66, 23.524], [1.201, 2.412, 20.308], [6.231, 5.91, 22.428], [5.058, 9.37, 16.496], [3.646, 7.66, 23.527], [7.601, 9.415, 23.899], [6.509, 9.284, 20.291], [2.394, 4.163, 21.939], [9.078, 9.365, 20.031], [8.896, 7.661, 23.528], [10.045, 2.41, 23.949], [10.365, 0.661, 22.134], [3.855, 5.84, 20.175], [6.586, 2.421, 20.355], [4.792, 2.409, 23.952], [1.264, 9.419, 20.243], [1.423, 7.963, 18.105], [2.638, 0.806, 19.871], [7.602, 5.913, 23.901], [9.105, 0.332, 14.27], [8.952, 5.93, 19.849], [2.394, 7.661, 21.943], [0.981, 9.412, 22.424], [8.897, 0.661, 23.528], [3.778, 4.68, 17.849], [0.545, 9.073, 13.852], [5.484, 1.06, 14.995], [0.012, 5.88, 17.951], [2.372, 10.146, 12.846], [1.493, 0.718, 18.179], [3.773, 9.671, 19.551], [8.886, 5.721, 16.032], [3.464, 7.874, 15.726], [2.754, 3.543, 13.438], [4.053, 7.503, 18.235], [1.357, 5.977, 20.167], [1.522, 3.828, 18.238], [10.027, 3.944, 14.611], [6.286, 7.576, 13.676], [6.073, 2.708, 16.881], [2.971, 2.631, 16.328], [1.833, 5.16, 16.017]]}, "structure_after_r2SCAN": {"cell_angstrom": [10.5, 10.5, 29.0], "elements": "Si O O O O O O O O O Si O Si O O Si Si Si O O O O Si O O O O O Si O O Si O O O Si Si O O O O O O O O Si O Si O O Si Si Si O Si Si Si Si O O Si O O Si O O O Si O O Si O O O Hf Hf Hf O O Hf Hf O O O O Hf O O O Hf O O Hf O O O Hf O O Hf Hf Hf O Hf O O O O Hf O Hf O O O Hf Hf O O O O Hf O Hf O Hf O O O O Hf O O O O O O O Hf O O O O Hf Hf O O Hg Ac Ac O O O Ac Hg O O O Ac Hg Hg O O", "tags": "101111111000101100001001001001001111110001001000101111111000110011000111211211111111222211121212121221211221222221112122212122121222112111211222111111111111111111", "positions_angstrom": [[10.196, 9.649, 14.618], [1.604, 3.578, 8.458], [8.901, 1.694, 9.456], [0.674, 5.571, 10.203], [0.55, 2.44, 16.341], [8.475, 9.614, 9.638], [7.446, 0.718, 11.946], [5.227, 4.28, 10.179], [5.215, 10.271, 10.696], [5.848, 6.997, 8.82], [1.526, 3.075, 6.925], [8.261, 9.441, 5.193], [8.7, 1.19, 12.86], [1.726, 1.472, 6.859], [1.818, 7.209, 11.822], [0.419, 6.395, 11.641], [8.939, 3.014, 5.84], [4.393, 4.19, 6.867], [9.164, 0.213, 7.316], [5.529, 4.785, 5.808], [3.96, 1.772, 9.592], [5.599, 0.946, 6.022], [9.341, 0.075, 5.699], [3.932, 8.159, 12.878], [7.541, 5.536, 7.378], [2.897, 3.779, 6.261], [4.255, 2.364, 12.078], [0.413, 10.182, 5.437], [8.28, 0.438, 8.637], [0.333, 8.584, 9.724], [4.138, 5.215, 8.099], [7.196, 8.347, 5.826], [0.219, 5.372, 12.843], [6.947, 8.633, 11.761], [0.789, 0.703, 9.615], [10.206, 1.619, 10.394], [1.329, 9.73, 9.247], [9.219, 8.366, 14.863], [1.435, 9.415, 7.677], [3.192, 10.084, 5.789], [8.231, 4.339, 5.136], [9.978, 0.98, 11.848], [5.116, 2.912, 7.562], [6.744, 0.899, 8.352], [8.527, 6.974, 9.432], [7.1, 5.345, 5.818], [7.702, 2.66, 6.863], [7.386, 6.855, 8.322], [2.825, 9.819, 9.943], [7.171, 6.848, 5.138], [1.306, 4.107, 9.956], [4.85, 5.755, 9.468], [4.155, 3.07, 10.65], [8.509, 2.679, 13.359], [4.208, 0.167, 9.502], [9.284, 8.239, 10.134], [6.278, 10.115, 11.949], [1.708, 10.411, 6.421], [7.702, 8.119, 7.355], [9.097, 1.572, 5.048], [3.152, 3.984, 16.786], [3.668, 5.712, 13.222], [4.488, 10.1, 8.018], [6.295, 1.896, 7.16], [9.668, 7.486, 11.552], [0.279, 3.083, 10.657], [5.653, 8.899, 5.843], [4.717, 10.113, 6.409], [10.487, 3.394, 6.35], [2.748, 3.949, 10.67], [3.376, 6.853, 12.087], [4.041, 6.575, 10.604], [5.323, 5.875, 23.766], [7.007, 4.308, 18.116], [5.87, 9.177, 18.3], [6.761, 9.378, 22.239], [10.874, 2.34, 18.423], [0.433, 10.018, 16.074], [3.258, 10.174, 15.146], [8.33, 0.697, 19.674], [3.045, 7.658, 19.541], [9.713, 3.905, 18.09], [6.88, 0.477, 18.126], [7.031, 5.933, 20.153], [2.881, 5.877, 23.714], [1.511, 2.378, 22.234], [10.573, 9.377, 23.766], [5.647, 0.628, 21.948], [6.4, 6.81, 15.252], [1.905, 1.072, 15.783], [9.731, 0.678, 18.16], [10.896, 7.628, 21.951], [8.222, 7.297, 16.143], [5.648, 7.626, 21.952], [9.569, 7.966, 17.702], [10.897, 4.128, 21.95], [10.913, 9.478, 18.247], [2.881, 2.378, 23.707], [9.545, 2.348, 20.01], [9.427, 4.126, 23.343], [6.764, 2.377, 22.244], [8.411, 4.088, 19.637], [10.573, 5.877, 23.765], [8.508, 7.632, 19.668], [1.861, 2.008, 13.96], [5.647, 4.126, 21.951], [2.922, 0.625, 21.752], [7.113, 7.447, 18.024], [1.512, 5.878, 22.24], [2.881, 9.381, 23.712], [4.175, 4.125, 23.34], [8.132, 2.38, 23.722], [8.175, 4.123, 21.759], [5.413, 10.327, 13.312], [5.781, 5.848, 18.579], [3.227, 4.123, 19.719], [8.174, 0.632, 21.759], [4.212, 2.319, 19.409], [8.174, 7.627, 21.758], [5.322, 9.376, 23.763], [4.175, 0.625, 23.337], [1.743, 2.388, 20.122], [6.761, 5.876, 22.241], [5.691, 9.31, 16.328], [4.176, 7.626, 23.341], [8.132, 9.38, 23.712], [7.02, 9.272, 20.054], [2.925, 4.129, 21.753], [9.595, 9.349, 19.854], [9.426, 7.626, 23.342], [10.575, 2.376, 23.763], [10.896, 0.626, 21.948], [4.381, 5.784, 19.992], [7.064, 2.375, 20.117], [5.322, 2.374, 23.766], [1.769, 9.398, 20.054], [1.886, 7.967, 17.916], [3.044, 0.712, 19.679], [8.132, 5.878, 23.714], [9.09, 0.301, 14.175], [9.509, 5.937, 19.672], [2.924, 7.627, 21.757], [1.512, 9.377, 22.238], [9.427, 0.627, 23.342], [4.398, 4.485, 17.732], [0.927, 9.566, 13.604], [5.402, 0.676, 15.332], [0.528, 5.872, 17.696], [2.905, 10.504, 12.618], [1.911, 0.674, 17.98], [4.251, 9.622, 19.37], [9.219, 5.706, 15.936], [3.879, 7.674, 15.372], [2.913, 3.801, 13.457], [4.536, 7.457, 18.028], [1.892, 5.91, 19.933], [2.051, 3.798, 18.04], [10.09, 3.853, 14.507], [6.718, 7.573, 13.41], [5.992, 2.382, 17.924], [3.508, 2.514, 16.184], [2.572, 5.212, 15.921]]}, "run_times": ["melt and quench of 2 cells with the learned potential PET-MAD, 64 runs (162 atoms): 2,187 to 12,971 s each on 4 vCPUs (AMD EPYC, Intel Xeon).", "r²SCAN relaxation, 117 runs (162 atoms): 395 to 4,771 s each on 16 vCPUs (AMD EPYC, Intel Xeon).", "HSE06 single point (162 atoms): 1,364 s on 16 vCPUs (AMD EPYC)."]}